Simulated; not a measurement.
{"formula": "AgCu(BF4)2", "space_group": "P-3m1", "property": "refractive index and optical absorption", "method": {"name": "r²SCAN by independent particles, moved to HSE06's gap, without excitons, local fields, phonons or spin–orbit coupling", "program": "dft", "known_error": "In our tests on 54 crystals with direct gaps over 1.2 eV, it missed the refractive index measured below the gap by 3% on average, while Abbe numbers were about a quarter too high, and absorption near the edge was often only half the measured."}, "notes": ["The onsets share the error of HSE06's gap. In our tests on 80 compounds of Cu or Ag, HSE06 missed the measured gap by 0.35 eV on average, and was usually too narrow.", "The remaining notes are on the crystal's structure and ground state.", "r²SCAN puts Cu's and Ag's filled d levels too high, so such a compound's gap is typically 1 to 2 eV too narrow, and can close."], "caution": "Some of these results are doubtful; see the notes after them.", "values": {"refractive_index_at_long_wavelengths": 1.41, "electronic_permittivity": 1.99, "refractive_index_at_589_nm": 1.42, "birefringence_at_long_wavelengths": 0.002, "birefringence_at_589_nm": 0.002, "abbe_number": 76, "onset_of_direct_absorption_at_1_per_μm_eV": 7.03, "onset_above_band_gap_eV": 3.7, "onset_of_direct_absorption_at_10_per_μm_eV": 9.67, "direct_absorption_at_589_nm_per_μm": 0, "efficiency_of_an_ideal_solar_cell_0.5_μm_thick_by_direct_absorption_percent": 0.4}, "structure": {"cell": {"a": 5.101, "c": 7.027}, "sites": [["Ag", "1a", 0, 0, 0], ["Cu", "1b", 0, 0, 0.5], ["B", "2d", "1/3", "2/3", 0.2135], ["F", "2d", "1/3", "2/3", 0.0163], ["F", "6i", 0.1833, 0.8167, 0.2811]], "relaxed_in": "r²SCAN", "starting_structure": "a calculated one from the Alexandria database"}, "ground_state": {"method": "r²SCAN", "program": "dft", "energy_above_hull_meV_per_atom": 65, "magnetic_order": "none"}, "notes_on_the_results": {"notes": ["Every transition is moved up by 2.17 eV, which makes the least direct gap 3.35 eV, as in HSE06. That is also its band gap, to within 0.02 eV.", "The transition across r²SCAN's least direct gap, at Γ, is forbidden or nearly so: its Kane energy 2|p|²/m is under 0.01 eV. No transition at that point up to 3.0 eV higher has a mean Kane energy of 1 eV.", "Direct absorption that is under 1 per μm, but can still matter in a thick piece, begins at the least direct gap of 3.35 eV.", "Some polarisation reaches 1 per μm at 4.08 eV, and each has done so by 6.98 eV. But they don't all reach it at once until 7.21 eV. By axis, it is first reached at 4.08 eV across c and 6.98 eV along c.", "The shift exceeds the gap that it corrects, so the strength of the absorption near the edge is uncertain."]}, "run_times": {"this_property": ["HSE06 single point with band energies (12 atoms, 108 k-points, bands at 2 k-points): 26 s on 16 vCPUs (AMD EPYC).", "r²SCAN single point with independent-particle optics, 2 runs (12 atoms, 144 k-points): 9 s (1 k-point for the optics, 16 empty bands) and 4.7 min (36 empty bands) on 4 vCPUs (AMD EPYC).", "Together these used 26 vCPU-minutes."]}}